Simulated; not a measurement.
{"formula": "In3Te4", "space_group": "C2/m", "property": "relaxed structure and formation energy", "method": {"name": "r²SCAN+rVV10", "program": "dft"}, "notes": ["The values with spin–orbit coupling rest on a further run, with no atom moved. All the others leave it out.", "The hull is built from a list of measured and predicted phases of these elements, in the same method. Most of those were relaxed by a learned potential and then loosely by DFT, which in a few left the potential's cell as it was.", "The states at the Fermi level are averaged over about 0.1 eV.", "A label such as In1 counts that element's sites, in the structure's order.", "The formation energy is relative to fcc In and trigonal Te."], "values": {"formation_energy_eV_per_atom": -0.364, "energy_above_hull_meV_per_atom": 63, "cohesive_energy_eV_per_atom": 2.93, "band_gap_eV": 0.0, "states_at_fermi_level_per_eV_per_atom": 0.23, "unenhanced_sommerfeld_coefficient_mJ_per_K2_per_mol_of_atoms": 0.54, "density_g_per_cm3": 6.44, "volume_Å3_per_atom": 31.5, "magnetic_order": "none", "formation_energy_with_spin_orbit_eV_per_atom": -0.362, "band_gap_with_spin_orbit_eV": 0.0, "states_at_fermi_level_with_spin_orbit_per_eV_per_atom": 0.23, "dimensions_of_bonding": 3, "is_polar": false, "nearest_neighbours_Å": {"In–Te": 2.91}, "neighbours": {"In1": "6 Te (4 at 3.01 and 2 at 3.12 Å) [InTe₆ octahedron, angles 85 to 95°]", "In2": "6 Te at 2.91 to 3.16 Å [InTe₆ octahedron, angles 82 to 97°]", "Te1": "4 In (2 at 2.91, 1 at 2.96 and 1 at 3.12 Å)", "Te2": "5 In (1 at 2.99, 2 at 3.01 and 2 at 3.16 Å)"}, "shortest_distances_of_other_pairs_Å": {"In–In": 3.79}, "lowest_mixture_of_other_formulas": [{"formula": "In7Te10", "space_group": "R32", "share_of_atoms": 0.809, "formation_energy_eV_per_atom": -0.424, "structure_is_from": "the Materials Project"}, {"formula": "InTe", "space_group": "R3m", "share_of_atoms": 0.191, "formation_energy_eV_per_atom": -0.439, "structure_is_by_analogy": true}], "energy_above_that_mixture_meV_per_atom": 63}, "structure": {"cell": {"a": 15.374, "b": 4.242, "c": 7.369, "beta": 113.42}, "sites": [["In", "2a", 0, 0, 0], ["In", "4i", 0.2661, 0, 0.2929], ["Te", "4i", 0.1181, 0, 0.4556], ["Te", "4i", 0.3635, 0, 0.0139]], "relaxed_in": "r²SCAN+rVV10", "before_relaxation": {"source": "a calculated one from the Alexandria database", "space_group": "C2/m", "cell": {"a": 15.304, "b": 4.342, "c": 7.476, "beta": 111.68}, "sites": [["In", "2a", 0, 0, 0], ["In", "4i", 0.2717, 0, 0.2992], ["Te", "4i", 0.117, 0, 0.452], ["Te", "4i", 0.3607, 0, 0.0054]]}}, "notes_on_the_results": {"notes": ["DFT reaches this structure both by itself and after a learned potential has taken the relaxation's first steps. No distortion of lower symmetry was looked for, except any that an order of spins or orbitals brings, so the crystal may be unstable against one.", "Through its 6 Te, In1 shares faces with 2 In, edges with 2 In, and corners with 12 In (In–Te–In 125 to 134°). Through its 6 Te, In2 shares a face with 1 In, edges with 6 In, and corners with 6 In (In–Te–In 125 to 134°).", "Another structure of this formula, one from the Materials Project in space group R-3m, lies 39 meV per atom below the crystal. That structure has a formation energy of −0.403 eV per atom and 31.0 Å³ per atom, and is listed with 7 atoms in its primitive cell. On its own mesh of k-points, that structure's gap is zero in r²SCAN+rVV10. The Materials Project or the COD lists a sample in that space group.", "No moments survive from a start with parallel spins."], "on_the_method": {"known_error": "On compounds with a large volume per atom in our tests, it missed measured formation enthalpies by 0.06 eV per atom and volumes by 1.7% on average. Its competing phases and elements may have used any of our builds. Put on one zero, their energies agreed within 0.13 meV per atom in nine of ten, but about one magnetic run in fifty ended in another state."}}, "run_times": {"relaxation_and_ground_state": ["The learned potential PET-MAD, first guess at the structure, which DFT may not use (7 atoms): 15 s on 4 vCPUs (AMD EPYC).", "r²SCAN+rVV10 single point, 3 runs (7 atoms): from 10 s (45 k-points, spin-polarised) to 13 s (48 k-points, spin-polarised) on 4 vCPUs (AMD EPYC), summing to 33 s.", "r²SCAN+rVV10 single point, 2 runs (7 atoms): 7 s (160 k-points, spin-polarised, light settings) and 11 s (432 k-points) on 16 vCPUs (AMD EPYC).", "r²SCAN+rVV10 relaxation, 3 runs (7 atoms): from 8 s (64 k-points, 5 steps) to 15 s (160 k-points, 8 steps) on 16 vCPUs (AMD EPYC), summing to 34 s.", "r²SCAN+rVV10 single point with band energies (7 atoms, 192 k-points, bands at 282 k-points): 12 s on 16 vCPUs (AMD EPYC).", "r²SCAN+rVV10 single point with density of states (7 atoms, 80 k-points, 640-point k-mesh for the density of states): 13 s on 16 vCPUs (AMD EPYC).", "r²SCAN+rVV10+SOC single point with density of states (7 atoms, 80 k-points, 640-point k-mesh for the density of states): 24 s on 16 vCPUs (AMD EPYC).", "Together these used 30 vCPU-minutes."]}}